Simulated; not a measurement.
{"formula": "Ti4InGa5", "space_group": "P4/m", "property": "plasma frequency and Fermi velocity", "method": {"name": "r²SCAN", "program": "The DFT code and BoltzTraP2 26.3.1", "known_error": "In our tests on 28 metals, its plasma frequencies missed the measured ones by 13% in the median and were mostly too high, most of all in the magnets Fe and FeSn, at 1.7 and 2.6 times the measured."}, "notes": ["BoltzTraP2 interpolated the bands from 482 irreducible k-points. The sums over the Fermi surface are at 300 K, without spin–orbit coupling. The plasma frequency is Drude's, unscreened. All electrons are taken to have one mean free path λ, which isn't calculated. Correlations that make electrons heavier are left out."], "structure": {"cell": {"a": 6.344, "c": 4.023}, "sites": [["Ti", "4j", 0.132, 0.3117, 0], ["In", "1b", 0, 0, 0.5], ["Ga", "1c", 0.5, 0.5, 0], ["Ga", "4k", 0.1853, 0.5985, 0.5]], "relaxed_in": "r²SCAN", "starting_structure": "a calculated one from the Open Quantum Materials Database"}, "values": {"plasma_frequency_eV": 3.31, "rms_fermi_velocity_1e5_m_per_s": 3.55, "resistivity_times_mean_free_path_1e-16_ohm_m2": 16.9, "lowest_plasma_frequency_eV": 2.77, "highest_plasma_frequency_eV": 3.56, "resistivity_times_mean_free_path_along_best_axis_1e-16_ohm_m2": 15.6, "resistivity_times_mean_free_path_along_worst_axis_1e-16_ohm_m2": 20.5}, "ground_state": {"method": "r²SCAN", "program": "dft", "energy_above_hull_meV_per_atom": 25, "magnetic_order": "none"}, "notes_on_the_results": {"notes": ["The plasma frequency is 3.56 eV in the ab plane and 2.77 along c, with a root mean square of 3.31. On their own k-mesh, these sums have 0.54 states per eV and atom at the Fermi level.", "The resistivity times λ is 15.6 × 10⁻¹⁶ Ω m² in the ab plane and 20.5 along c, with a harmonic mean of 16.9."]}, "run_times": {"this_property": ["r²SCAN single point with band energies (10 atoms, 252 k-points, bands at 71 k-points): 20 s on 4 vCPUs (AMD EPYC).", "r²SCAN single point with band energies, 4 runs (10 atoms, 252 k-points): from 8 s (bands at 188 k-points) to 15 s (bands at 482 k-points) on 16 vCPUs (AMD EPYC), summing to 48 s.", "BoltzTraP2, band interpolation and Boltzmann transport, 3 runs (10 atoms, 5 bands): from 4 s (71 irreducible k-points) to 5 s (482 irreducible k-points) on 4 vCPUs (AMD EPYC), summing to 13 s.", "Together these used 15 vCPU-minutes."]}}